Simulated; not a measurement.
{"formula": "Mg2V2O7", "space_group": "P2_1/c", "property": "point defect", "of": {"defect": "Li on Mg's site", "site": ["Mg", "4e", 0.3077, 0.1105, 0.1811]}, "method": {"name": "HSE06 supercell at one k-point, with the atoms held where r²SCAN left them after a search in PBEsol, and corrected for its size", "program": "VASP 6.6.1, with our DFT code for the band gap and the permittivities, and pydefect 0.10.1 for the correction", "known_error": "Only two deep acceptors' levels were checked, which were 0.06 and 0.13 eV deeper than measured; it binds localised holes less deeply than our study in r²SCAN, by up to 2 eV in the widest gaps."}, "notes": ["This Li has no valence electron left to give once the defect's charge is −1, so at +1 the further holes are on the host's atoms. Only the nearest neighbours are listed, so longer bonds may be left out.", "In such a compound of V, HSE06's gap may be too wide as well as too narrow, and the levels' depths err with it.", "The remaining notes are on the crystal's structure and ground state.", "In our tests on thirteen oxides of pentavalent V, the gap in r²SCAN was from 13% narrower than the measured one to 30% wider, and more often wider."], "caution": "Some of these results are doubtful; see the notes after them.", "structure": {"cell": {"a": 6.602, "b": 8.388, "c": 9.457, "beta": 100.71}, "sites": [["Mg", "4e", 0.1469, 0.1215, 0.4637], ["Mg", "4e", 0.3077, 0.1105, 0.1811], ["V", "4e", 0.1931, 0.02, 0.8143], ["V", "4e", 0.3595, 0.7419, 0.0308], ["O", "4e", 0.0288, 0.0781, 0.2472], ["O", "4e", 0.149, 0.6216, 0.9956], ["O", "4e", 0.1718, 0.1309, 0.9598], ["O", "4e", 0.2519, 0.1406, 0.6845], ["O", "4e", 0.3226, 0.6278, 0.652], ["O", "4e", 0.3917, 0.6297, 0.3767], ["O", "4e", 0.4295, 0.1307, 0.399]], "relaxed_in": "r²SCAN", "starting_structure": "a measured one from the Crystallography Open Database"}, "values": {"host_band_gap_eV": 4.78, "stable_charges": [1, -1], "further_charges_may_be_stable": true, "transition_levels": [{"charges": "+1/-1", "above_valence_band_eV": 0.92, "below_conduction_band_eV": 3.86}]}, "ground_state": {"method": "r²SCAN", "program": "our DFT code", "energy_above_hull_meV_per_atom": 0, "magnetic_order": "none"}, "notes_on_the_results": {"notes": ["Charges from +3 to −1 were calculated, in a supercell of 88 atoms whose images lie 10.5 Å apart. There, at one mean-value k-point, away from Γ, VASP relaxed 15 defect structures with PBEsol, and then, with r²SCAN, the best at each charge that the defect held. A relaxation stops, often at its first step in the second functional, once it is predicted to gain under 4 meV more in the first or 8 meV in the second, and that gain is counted. One that runs out of steps may have up to 50 meV left. The size correction (after Kumagai and Oba) uses a static permittivity of 7.2 to 9.2 by axis. Of two sites it is on the one that is lowest at a charge of −1, by 0.03 eV in PBEsol. Its other charges were started only there, and on another site its levels may differ.", "VASP then ran HSE06 on three of the defect's structures and on the perfect cell, with the atoms held. Those are the states that were stable in r²SCAN or might become so, and the hybrid hasn't tested any other charge. The valence-band top is the perfect cell's highest level, moved by r²SCAN's step from its k-point to the true top, and the gap of 4.8 eV is HSE06's by our DFT code.", "As the Fermi level rises through the gap, the defect's charge goes from +1 to −1. (+1/−1) lies 0.92 eV above the valence-band top and 3.86 eV below the conduction-band bottom. It takes more than one electron at once, but there the charge 0 lies 0.05 eV higher, so near that a negative U isn't shown.", "Counting from the valence-band top, the study from r²SCAN's energies, in the same gap, has (+1/0) unsettled at 0.46 eV; (0/−1) at 1.16 eV. That study's energy at a charge of 0 isn't plain r²SCAN's, whose self-interaction tends to spread a carrier. The trapped hole's energy is taken from its orbital, as calculated in the same structure without that carrier.", "At a charge of −1, it has 6 O at 1.99 to 2.27 Å, where Mg had 6 O at 2.02 to 2.16 Å. At a charge of +1, it has 5 O at 1.94 to 2.20 Å, where Mg had 6 O at 2.02 to 2.16 Å (of which 1 O is now 2.58 Å away), and lies 0.5 Å off the site, and 2 O atoms have moved 0.6 to 0.8 Å off their sites, and two O have formed a bond of 1.43 Å.", "At a charge of 0, HSE06 leaves a force of 1.3 eV/Å, net of any in the perfect cell, on an atom of a localised state that misses being stable by 0.05 eV, so that state might gain up to some tenths of an eV by relaxing. With self-interaction taken out, the study in r²SCAN traps a hole 1.16 eV from the valence-band top, at a charge of 0. Methods can differ by half an eV or more on such a carrier, even on one structure."]}, "run_times": {"this_property": ["Our DFT code, r²SCAN single point (44 atoms, 24 k-points): 8 s on 16 vCPUs (AMD EPYC).", "Our DFT code, HSE06 single point with band energies (44 atoms, 12 k-points, bands at 3 k-points): 3.8 min on 16 vCPUs (AMD EPYC).", "Our DFT code, r²SCAN single point with band energies (44 atoms, 36 k-points, bands at 4 k-points): 12 s on 16 vCPUs (AMD EPYC).", "Our DFT code, r²SCAN DFPT Γ-point phonons, permittivity and Born charges with their ground state (44 atoms, 24 k-points, further k-points of its own for the field's response): 3.5 min on 16 vCPUs (AMD EPYC).", "pydefect, finite-size charge corrections, 25 runs: 2 to 4 s each on 4 vCPUs, summing to 67 s.", "Its runs, timed or not, include those on the perfect crystal, and the semilocal search for the defect's structures."]}}